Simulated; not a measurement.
{"formula": "CrSiAsO", "space_group": "Pmc2_1", "property": "magnetic ground state among collinear orders", "method": {"name": "r²SCAN", "program": "dft", "known_error": "On insulators without a U in our tests, it told rightly whether a magnet has a net moment or is an antiferromagnet in 124 of 135, missed measured ordered moments by 0.4 μB on average, and gave an order to 9 of 22 that really have none. Its competing phases and elements may have used any of our builds. Put on one zero, their energies agreed within 0.13 meV per atom in nine of ten, but about one magnetic run in fifty ended in another state."}, "notes": ["The moments are spins alone, and a site's is that within a sphere whose radius is about 0.4 of its atom's shortest bond.", "A label such as As2 counts that element's sites, in the structure's order.", "The crystal's relaxation began in space group Pmc2_1 with 8 atoms in the primitive cell, and didn't keep that symmetry."], "caution": "Some of these results are doubtful; see the notes after them.", "structure": {"cell": {"a": 7.78, "b": 5.822, "c": 5.644}, "sites": [["Cr", "4c", 0.2299, 0.1257, 0.8036], ["Si", "2a", 0, 0.409, 0.7343], ["Si", "2b", 0.5, 0.2897, 0.3941], ["As", "2a", 0, 0.1908, 0.1419], ["As", "2b", 0.5, 0.3226, 0.9799], ["O", "4c", 0.3304, 0.1487, 0.4813]], "relaxed_in": "r²SCAN", "starting_structure": "a calculated one from the Open Quantum Materials Database"}, "values": {"magnetic_order": "antiferromagnetic", "kind_of_order_is_decided_in_this_method": false, "net_moment_μB_per_formula_unit": 0.0, "site_moments_μB": {"Cr": [2.56, -2.56], "As2": [0.08, -0.08]}, "list_of_orders_from_another_structure_or_filling": [{"order": "the ground state's order (spins opposed in half of the Cr–Cr pairs at 3.07 Å, all at 3.82 Å and all at 5.14 Å)", "energy_meV_per_magnetic_atom": -63}, {"order": "spins opposed in half of the Cr–Cr pairs at 3.07 Å, all at 3.82 Å and none at 5.14 Å", "energy_meV_per_magnetic_atom": -44}, {"order": "spins opposed in half of the Cr–Cr pairs at 3.07 Å, none at 3.82 Å and all at 5.14 Å", "energy_meV_per_magnetic_atom": -35}, {"order": "spins opposed in half of the Cr–Cr pairs at 3.07 Å, none at 3.82 Å and none at 5.14 Å", "energy_meV_per_magnetic_atom": -30}, {"order": "spins opposed in all of the Cr–Cr pairs at 3.07 Å, all at 3.82 Å and all at 5.14 Å", "energy_meV_per_magnetic_atom": -8.6}, {"order": "parallel spins", "energy_meV_per_magnetic_atom": 0}]}, "ground_state": {"method": "r²SCAN", "program": "dft", "energy_above_hull_meV_per_atom": 437}, "notes_on_the_results": {"notes": ["By their coarse meshes of k-points, the list's energies can be several meV off.", "The runs in the list of orders had another structure, spin state or filling of the orbitals than the ground state, so their energies don't measure the coupling of its spins.", "Another structure of this formula, one from OQMD in space group Pmc2_1 too but with its atoms arranged differently, lies 13 meV per atom below the crystal.", "The magnetic order is undecided, since the orders that were compared may have ended in different structures or states. The values are for the one that ends lowest. Spins are opposed in all of the Cr–Cr pairs at 3.18 Å and in all at 3.58 Å. The spins form (102) layers 1.2 to 1.4 Å apart, two up and two down.", "This is the lowest state found from 30 collinear starts. The list's distances and energies, per Cr, are from rougher runs with fewer k-points, on the structure to which parallel spins first relaxed. With the two compared states relaxed and with the full k-points, this state lies 67 meV per Cr below parallel spins. The list leaves out further rough runs on this state's own structure, in which the closest order of another kind lies 73 meV per Cr above it. The list leaves out further states, from −3.4 up.", "Without a U, the gap in r²SCAN of a compound with moments on an open d shell can be several times too narrow."]}}